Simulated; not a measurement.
{"formula": "KRhPbH6", "space_group": "F-43m", "property": "refractive index and optical absorption", "method": {"name": "r²SCAN with spin–orbit coupling, by independent particles, with the shift that would give HSE06's gap without the coupling, and without excitons, local fields or phonons", "program": "dft", "known_error": "In our tests it missed 15 measured gaps of compounds of Tl, Pb or Bi by 0.4 eV on average, mostly too low, and eight refractive indices were 4% too high."}, "notes": ["Each transition is smeared by 0.1 eV, which limits how well an onset is placed.", "If this gap lies between the filled and the empty d levels of Rh, excitations within that shell can absorb light far below it.", "The onsets share the error of HSE06's gap. In our tests on 13 compounds of Ru, Rh or Os without moments, to which it gave under 2.3 eV, HSE06's gap was always wider than the measured one, by 0.35 eV on average.", "The remaining notes are on the crystal's structure and ground state.", "The gap in r²SCAN is typically 20 to 30% too narrow, by our tests.", "With spin–orbit coupling a gap in r²SCAN is usually too narrow, so it needn't be nearer the real one than the gap without."], "structure": {"cell": {"a": 7.673}, "sites": [["K", "4a", 0, 0, 0], ["Rh", "4c", 0.25, 0.25, 0.25], ["Pb", "4b", 0.5, 0.5, 0.5], ["H", "24g", 0.0333, 0.25, 0.25]], "relaxed_in": "r²SCAN", "starting_structure": "a calculated one, made by putting other elements into a structure from the Materials Project or the Crystallography Open Database and relaxing it with the learned potential PET-OMat"}, "values": {"refractive_index_at_long_wavelengths": 2.33, "electronic_permittivity": 5.43, "refractive_index_at_589_nm": 2.49, "abbe_number": 10, "onset_of_direct_absorption_at_1_per_μm_eV": 2.97, "onset_above_band_gap_eV": 0.41, "onset_of_direct_absorption_at_10_per_μm_eV": 3.54, "direct_absorption_at_589_nm_per_μm": 0, "efficiency_of_an_ideal_solar_cell_0.5_μm_thick_by_direct_absorption_percent": 4.0}, "ground_state": {"method": "r²SCAN", "program": "dft", "energy_above_hull_meV_per_atom": 52, "magnetic_order": "none"}, "notes_on_the_results": {"notes": ["Every transition is moved up by 0.68 eV, which without the coupling would make the least direct gap 3.01 eV, as in HSE06. The coupling narrows r²SCAN's least direct gap by 0.07 eV, to 2.26 eV, which the shift makes 2.94 eV. It narrows r²SCAN's band gap by 0.27 eV, and the same change turns the 2.82 eV in HSE06 into 2.56 eV.", "Up to 10 eV, the mean ε₂, smoothed by 0.1 eV, has peaks of 5.3 at 3.8 eV, 9.1 at 5.4 eV and 6.0 at 7.4 eV.", "Sunlight (AM1.5G) offers 5.5 mA/cm² above the band gap of 2.56 eV, of which a film 500 nm thick on a mirror, with no reflection at its front, absorbs 2.0 by direct transitions. With only the radiative loss of a perfect absorber with that gap, a film's efficiency would be 4.0%. With so indirect a gap a real film also absorbs with a phonon's help, as silicon does, and could be far more efficient.", "Without the coupling, by the same functional and shift, absorption would reach 1 per μm at 3.07 eV, which is 0.25 eV above its band gap of 2.82 eV; the index at 589 nm would be 2.41; the Abbe number would be 13.3; a film's efficiency would be 3.5%.", "HSE06's own gap with the coupling is 2.29 eV, where this spectrum takes 2.56."]}, "run_times": {"this_property": ["r²SCAN single point (9 atoms, 5×5×5 k-mesh): 5 s on 4 vCPUs (Intel Xeon).", "HSE06 single point with band energies, 2 runs (9 atoms, 5×5×5 k-mesh): 5 s (bands at 1 k-point) and 10 s (bands at 2 k-points) on 16 vCPUs.", "r²SCAN+SOC single point with band energies (9 atoms, 5×5×5 k-mesh, with a search for the band edges over many further k-points): 7 s on 16 vCPUs (Intel Xeon).", "r²SCAN+SOC single point with independent-particle optics (9 atoms, 5×5×5 k-mesh, 30×30×30 k-mesh for the optics, 108 bands): 2.4 min on 16 vCPUs (Intel Xeon).", "r²SCAN single point with independent-particle optics (9 atoms, 5×5×5 k-mesh, 30×30×30 k-mesh for the optics, 54 bands): 27 s on 16 vCPUs (Intel Xeon).", "r²SCAN single point with independent-particle optics (9 atoms, 5×5×5 k-mesh, 54 bands, k·p interpolation between the k-points): 19 s on 4 vCPUs (Intel Xeon).", "Together these used 53 vCPU-minutes."]}}